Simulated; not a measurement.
{"formula": "Mg2SnSiN4", "space_group": "I-42m", "property": "second-order optical susceptibility", "method": {"name": "r²SCAN perturbation theory to third order, for the electrons at low frequency with the ions held", "program": "The DFT code for the response for the crystal's structure, with our own scripts for the figures over directions", "known_error": "In our tests on 17 crystals with gaps over 1.5 eV in r²SCAN, a main entry was typically 15% from the one measured with infrared light and at worst 3 times it, in NaNO₂, and small entries were far rougher."}, "notes": ["The response has local fields but no excitons, and keeps r²SCAN's own gap, which is about 2.0 eV on its k-mesh, though a mesh can miss the band edges.", "d is half of χ⁽²⁾, in Voigt's notation with x, y and z along a, b and c. Symmetry, and Kleinman's at low frequency, gives the entries that aren't listed, and all change sign in the inverted crystal.", "A powder's d is Kurtz and Perry's root mean square over orientations, which ignores phase matching. The largest d is a size, without its sign.", "Miller's ratio is the powder's d over the cube of the mean linear susceptibility.", "A direction in square brackets is a lattice vector's.", "The values leave out spin–orbit coupling.", "The remaining notes are on the crystal's structure and ground state.", "The gap in r²SCAN is typically 20 to 30% too narrow, by our tests."], "values": {"powder_d_pm_per_V": 0.39, "largest_d_with_pump_and_harmonic_polarised_alike_pm_per_V": 0.53, "light_polarised_for_that_d": "along [221]", "d_pm_per_V": {"d14": 0.46}, "refractive_indices_for_light_polarised": {"across c": 2.28, "along c": 2.106}, "miller_ratio_pm_per_V": 0.006}, "structure": {"cell": {"a": 4.511, "c": 9.482}, "sites": [["Mg", "4d", 0, 0.5, 0.25], ["Sn", "2a", 0, 0, 0], ["Si", "2b", 0, 0, 0.5], ["N", "8i", 0.2196, 0.2196, 0.3866]], "relaxed_in": "r²SCAN", "starting_structure": "a calculated one from the Alexandria database"}, "ground_state": {"method": "r²SCAN", "program": "dft", "energy_above_hull_meV_per_atom": 74, "magnetic_order": "none"}, "notes_on_the_results": {"notes": ["The structure was relaxed with older ones."]}, "run_times": {"this_property": ["r²SCAN DFPT Raman tensors and χ⁽²⁾ with their ground state (8 atoms, 5×5×5 k-mesh, further k-points of its own for the field's response): 2.0 min on 16 vCPUs (Intel Xeon)."]}}